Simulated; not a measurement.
{"formula": "KEuPO4", "space_group": "Pnma", "property": "electric field gradients and quadrupole couplings", "method": {"name": "r²SCAN", "program": "dft", "known_error": "In our tests on 74 crystals, none a known magnet or with a U, 83 quadrupole couplings lay typically 10% from the measured ones, but small ones can be far off, and in four salts with nearly degenerate d orbitals Fe's Mössbauer splittings were mostly 1.6 to 3 times too large."}, "notes": ["The gradients are for atoms at rest. Vzz is the tensor's principal value of largest size. A coupling is the size of eQVzz/h, for the isotope's tabulated quadrupole moment Q (Stone, IAEA, INDC(NDS)-0833, 2021). A site's number counts its element's sites in the structure's order.", "Spin–orbit coupling is left out, which can move the gradients at and beside Eu. In our tests it moved some heavy elements' by next to nothing, and Bi's in Bi₂Se₃ by over half.", "We haven't compared a gradient at Eu with measurement, so the known error doesn't cover it.", "The gradients are those of the magnetic state, whose order, uneven filling of the orbitals or slight distortion can give a site a gradient or an asymmetry that the structure's symmetry forbids. Where it makes a site's atoms differ, the largest is given. An NQR line leaves out the hyperfine field of that order, which would split it.", "The remaining notes are on the crystal's structure and ground state.", "r²SCAN can make the volume of a compound of divalent Eu 5% too small.", "r²SCAN puts europium's filled 4f states too high, so the real gap may be much wider than r²SCAN's.", "r²SCAN can choose the wrong magnetic order, or give one to a crystal that really has none."], "caution": "Some of these results are doubtful; see the notes after them.", "structure": {"cell": {"a": 7.335, "b": 5.539, "c": 9.638}, "sites": [["K", "4c", 0.1564, 0.25, 0.0845], ["Eu", "4c", -0.0024, 0.25, 0.6954], ["P", "4c", 0.2274, 0.25, 0.4167], ["O", "4c", 0.0175, 0.25, 0.4236], ["O", "4c", 0.306, 0.25, 0.5661], ["O", "8d", 0.2078, 0.5212, 0.8393]], "relaxed_in": "r²SCAN", "starting_structure": "a calculated one from the Materials Project"}, "values": {"sites": {"K": {"Vzz_1e21_V_per_m2": 1.2, "asymmetry": 0.06, "Vzz_axis": "at 52° to its shortest bond (to O)", "isotope": "39K", "quadrupole_coupling_size_MHz": 1.75, "highest_NQR_line_MHz": 0.874}, "Eu": {"Vzz_1e21_V_per_m2": -10.8, "asymmetry": 0.87, "isotope": "151Eu", "quadrupole_coupling_size_MHz": 236, "highest_NQR_line_MHz": 63.6}, "P": {"Vzz_1e21_V_per_m2": -0.45, "asymmetry": 0.54}, "O1": {"Vzz_1e21_V_per_m2": 7.3, "asymmetry": 0.02, "isotope": "17O", "quadrupole_coupling_size_MHz": 4.52, "highest_NQR_line_MHz": 1.35}, "O2": {"Vzz_1e21_V_per_m2": 8.23, "asymmetry": 0.14, "isotope": "17O", "quadrupole_coupling_size_MHz": 5.09, "highest_NQR_line_MHz": 1.52}, "O3": {"Vzz_1e21_V_per_m2": 7.97, "asymmetry": 0.17, "isotope": "17O", "quadrupole_coupling_size_MHz": 4.93, "highest_NQR_line_MHz": 1.47}}}, "ground_state": {"method": "r²SCAN", "program": "dft", "energy_above_hull_meV_per_atom": 0, "magnetic_order": "ferromagnetic", "kind_of_order_is_decided_in_this_method": false}, "notes_on_the_results": {"notes": ["Among the atoms of K, Vzz lies along 2 different directions.", "Where the asymmetry is near 1, Vzz's sign and axis say little.", "The remaining notes are on the crystal's structure and ground state.", "Going by its formulas, the lowest mixture of competing phases holds more trivalent Eu than the crystal does. r²SCAN binds that ion too weakly, and so puts the crystal too low against that mixture.", "The magnetic order is undecided, since the lowest states are too close to rank with confidence.", "The gap depends on the order: in r²SCAN and on the same k-points, another state, with opposed spins and no net moment, has a gap that is 0.17 eV wider."]}, "run_times": {"this_property": ["r²SCAN single point with electric field gradients (28 atoms, 96 k-points, spin-polarised): 66 s on 16 vCPUs (AMD EPYC)."]}}